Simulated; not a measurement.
{"material": "amorphous Zr₅₆Hf₃₇La₇ oxynitride with 35% N", "nominal_atomic_percent": {"Hf": 13.85, "La": 2.62, "N": 21.9, "O": 40.68, "Zr": 20.96}, "how_its_cells_were_made": "The learned potential PET-MAD-S 1.6 cooled 6 melts of about 98 atoms (starting temperature 4500 K) at 98 to 99 K/ps, with its pressure corrected to DFT's, to 45% of their starting temperature, and then to 300 K in a few ps. VASP, in r²SCAN+rVV10 without spin, then relaxed each glass's atoms and volume at 0 K. Springs kept the hot anions from pairing. So fast a quench leaves more disorder than a real glass has, and the composition may really crystallise or unmix.", "cell": "Number 1 of 6. One cell's values scatter about the glass's.", "atoms_in_the_cell": {"Hf": 14, "La": 2, "N": 22, "O": 40, "Zr": 21}, "structure": {"method": "A learned potential's quench, last relaxed in r²SCAN+rVV10 by our DFT code.", "cubic_cell_side_angstrom": 10.909, "positions_angstrom": {"Hf": [[8.54, 4.09, 10.69], [0.82, 4.45, 9.2], [3.22, 5.14, 3.07], [8.35, 1.7, 2.25], [0.2, 9.87, 10.54], [2.9, 2.92, 7.14], [5.99, 3.01, 4.87], [2.64, 0.69, 9.21], [8.29, 9.12, 1.57], [9.31, 1.58, 8.62], [3.01, 0.69, 5.0], [0.26, 2.2, 5.33], [6.55, 6.76, 9.84], [7.13, 8.71, 6.93]], "La": [[5.76, 10.28, 3.62], [4.36, 4.08, 10.02]], "N": [[10.0, 0.37, 1.04], [6.39, 5.0, 5.67], [2.78, 4.55, 8.44], [1.25, 5.33, 2.41], [0.3, 6.15, 8.23], [9.96, 1.2, 6.68], [0.32, 0.58, 9.2], [2.36, 0.69, 7.13], [7.17, 10.87, 1.48], [7.32, 2.6, 0.65], [7.15, 10.5, 6.07], [9.56, 6.65, 2.77], [9.28, 9.83, 3.37], [7.45, 0.64, 9.06], [1.68, 7.87, 10.71], [1.87, 10.55, 0.71], [10.87, 8.84, 8.66], [10.26, 3.12, 9.7], [6.63, 5.31, 0.39], [5.51, 7.71, 5.97], [9.74, 3.3, 1.47], [9.83, 8.36, 0.35]], "O": [[4.03, 5.03, 1.25], [10.64, 4.02, 4.72], [7.84, 8.03, 8.67], [5.64, 5.8, 3.06], [3.38, 7.19, 2.87], [7.04, 2.56, 6.62], [3.04, 5.98, 5.12], [9.94, 9.5, 5.97], [1.01, 0.22, 4.72], [7.33, 3.54, 3.28], [7.9, 3.2, 8.94], [6.82, 8.2, 2.98], [0.49, 6.97, 5.16], [3.75, 0.57, 3.11], [8.31, 5.67, 9.25], [4.39, 3.72, 6.23], [7.24, 1.19, 3.97], [0.76, 3.54, 7.12], [4.23, 0.17, 10.62], [3.56, 9.5, 4.94], [4.66, 7.35, 10.51], [9.93, 1.53, 3.8], [4.8, 2.39, 0.83], [10.62, 5.68, 10.77], [0.88, 8.66, 3.1], [9.09, 5.19, 6.6], [1.32, 1.76, 2.24], [4.89, 1.2, 5.58], [2.26, 2.58, 5.13], [8.23, 7.62, 5.52], [5.49, 9.77, 7.92], [5.76, 5.43, 8.36], [2.91, 9.55, 8.93], [2.19, 2.4, 10.53], [7.01, 8.02, 0.44], [4.6, 9.11, 1.68], [3.58, 7.21, 7.77], [1.82, 8.72, 6.62], [4.26, 1.96, 8.52], [4.53, 3.49, 3.46]], "Zr": [[9.85, 8.04, 4.28], [0.05, 5.36, 6.3], [0.26, 10.77, 2.75], [0.19, 2.04, 0.44], [5.4, 7.22, 1.62], [3.12, 1.27, 1.37], [6.7, 6.67, 4.58], [4.5, 5.72, 6.65], [6.16, 0.84, 7.45], [0.47, 7.02, 1.3], [6.33, 0.93, 10.85], [9.69, 7.26, 9.44], [3.42, 9.09, 0.08], [5.95, 3.94, 1.83], [3.93, 9.01, 6.97], [7.48, 4.49, 7.46], [1.71, 7.66, 8.6], [0.45, 10.31, 7.19], [2.28, 7.86, 4.44], [8.84, 0.16, 5.14], [10.28, 4.69, 2.87]]}}, "density": {"method": "The volume that VASP's r²SCAN+rVV10 gave after the learned potential's quench.", "known_error": "It was 4% from the measured density (root mean square) in 45 oxide glasses and dense films.", "g_per_cm3": 7.22}, "thermal_conductivity": {"method": "Calculated by the harmonic theory of Allen and Feldman, in r²SCAN+rVV10 without spin, by our plane-wave PAW DFT code. That relaxed the cell's atoms again at its volume, to 0.003 eV/Å, and found its force constants by perturbation theory, at 500 eV and Γ. They were interpolated to 4×4×4 wavevectors, with the long-ranged forces of the Born charges. A mode's diffusivity sums its couplings to the others by the heat flux, and we gave that sum's delta function a Gaussian's standard deviation of 1.1 meV, which is four spacings of the lower half of the modes. The modes have Bose–Einstein statistics, and the structure is frozen at every temperature. Anharmonicity, the long free paths of sound waves, any electrons' heat and a film's interfaces are left out.", "known_error": "It usually reads low, and it failed its check on films. For about 55 bulk oxide glasses at room temperature, it gave a median 0.8 of the measured value, and 0.65 to 1.1 for eight in ten. About a quarter of those were measured as diffusivities, which we multiplied by our own heat capacities. For 19 oxide and nitride films the median was 0.8 too, but that range was 0.5 to 1.6, and it predicted the changes between one laboratory's films no better than assuming none. In–Zn and In–Ga–Zn oxides read 0.45 to 0.75, and no oxide of Hf or Zr could be checked. Other temperatures are nearly unchecked, and the cold values can be much lower still, as Si₃N₄'s was at 100 K.", "at_300_k_w_per_m_k": 0.852, "along_x_y_and_z_at_300_k_w_per_m_k": [0.815, 0.859, 0.884], "by_temperature_w_per_m_k": {"100 K": 0.421, "150 K": 0.584, "200 K": 0.705, "250 K": 0.791, "300 K": 0.852, "400 K": 0.929, "500 K": 0.971, "600 K": 0.996}}, "dielectric_response": {"method": "Perturbation theory in r²SCAN+rVV10 by our DFT code, on a shifted 2×2×2 mesh, with the ions' part from the harmonic modes at Γ. One soft mode can dominate that part in a cell.", "known_error": "These weren't themselves checked against measurements. In 356 oxide cells both constants were a median 2% above those of a method in VASP, whose static constant erred by about 25% against measured oxides. That one was 1.6 to 1.8 times too high for five of nine films with much La or Zr, and only 0.4 to 0.6 of the four highest measured constants, those of Nb₂O₅, SrTa₂O₆, LaLuO₃ and a bismuth borate.", "electronic_dielectric_constant": 5.81, "static_dielectric_constant": 27.5, "mean_born_charges_e": {"Hf": 4.88, "La": 4.38, "N": -3.34, "O": -2.72, "Zr": 5.02}}, "run_times": ["r²SCAN+rVV10 relaxation, perturbation theory with a field and Allen–Feldman sums in our DFT code (99 atoms): 665 s on 16 vCPUs (AMD EPYC)."]}